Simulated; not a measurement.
{"formula": "Cu2CdSiTeS3", "space_group": "Cm", "property": "surface energy and band edges", "of": {"face": "(1 1 1)", "terminations": ["S, with Si at 0.56 Å beneath it as cut", "Cu, with S at 0.22 Å beneath it as cut"]}, "method": {"name": "r²SCAN on a slab, with HSE06 for the band edges that are marked so", "program": "dft", "known_error": "In our tests on ten faces, ionisation energies were on average 0.4 eV off in HSE06 and 0.8 in r²SCAN, and up to 1.1 and 1.7 too low (MgO), and seven faces' affinities 0.3 and 0.4 eV off on average, and up to 0.9 and 1.2; the surface energy is untested."}, "notes": ["The cut breaks 5.4 Cu–S (2.31 to 2.33 Å), 1.8 Cd–S (2.60 Å), 1.8 Cu–Te (2.57 Å) and 1.8 Si–Te (2.49 Å) bonds per nm², for the two new faces together.", "The slab's two sides differ, so its energy and stress are their means, and any pair of numbers is in the order of the terminations.", "The slab is bare and stoichiometric. A learned potential (PET-OMat) chose its cut and starting positions, from which r²SCAN relaxed it, with its middle held. A reconstruction may have been missed.", "The values leave out spin–orbit coupling.", "The remaining notes are on the crystal's structure and ground state.", "r²SCAN puts Cu's and Ag's filled d levels too high, so such a compound's gap is typically 0.6 to 1.1 eV too narrow, and can close."], "values": {"mean_surface_energy_J_per_m2": 0.4, "ionisation_energy_eV": [5.1, 5.24], "electron_affinity_eV": [4.08, 4.21], "ionisation_energy_hse06_eV": [5.6, 5.81], "electron_affinity_hse06_eV": [3.89, 4.11], "mean_tensile_surface_stress_averaged_over_directions_N_per_m": 0.1, "outer_atoms_move_out_from_slab_middle_A": [{"S": -0.09}, {"Cu": -0.78}]}, "structure": {"cell": {"a": 7.997, "b": 7.938, "c": 6.551, "beta": 125.76}, "sites": [["Cu", "4b", 0, 0.2243, 0], ["Cd", "2a", 0.4897, 0, 0.4568], ["Si", "2a", 0.9613, 0, 0.4619], ["Te", "2a", 0.3454, 0, 0.7517], ["S", "2a", 0.8821, 0, 0.7249], ["S", "4b", 0.3495, 0.2834, 0.2149]], "relaxed_in": "r²SCAN", "starting_structure": "a calculated one from the Open Quantum Materials Database", "slab": {"atoms": 48, "thickness_A": 18.2, "surface_cell": {"a": 5.63, "b": 10.26, "gamma": 105.6}}}, "ground_state": {"method": "r²SCAN", "program": "dft", "energy_above_hull_meV_per_atom": 58, "magnetic_order": "none"}, "run_times": {"this_property": ["The learned potential PET-OMat, first guess at the structure, which DFT may not use (8 atoms): 11 s on 4 vCPUs (AMD EPYC).", "The learned potential PET-OMat, screening and relaxations of candidate slabs, 4 runs (at most 128 atoms): from 70 s (1 face) to 6.1 min (13 faces) on 16 vCPUs (AMD EPYC), summing to 11 min.", "r²SCAN single point, 10 runs: from 8 s (8 atoms, 64 k-points) to 87 s (32 atoms, 8 k-points, cell with vacuum) on 4 vCPUs, summing to 6.6 min.", "r²SCAN single point, 15 runs: from 17 s (48 atoms, 4 k-points, cell with vacuum) to 7.8 min (80 atoms, 48 k-points, cell with vacuum) on 16 vCPUs, summing to 35 min.", "r²SCAN single point (48 atoms, 15 k-points, cell with vacuum): 4 s on one H100 GPU.", "r²SCAN relaxation in a fixed cell, 4 runs (cell with vacuum): from 38 s (48 atoms, 6 k-points, 7 steps) to 3.8 min (64 atoms, 12 k-points, 7 steps) on 16 vCPUs, summing to 7.0 min.", "r²SCAN relaxation in a fixed cell, 2 runs (6 k-points, cell with vacuum, 7 steps): 65 s (32 atoms) and 2.4 min (48 atoms) on 4 vCPUs.", "r²SCAN single point with band energies, 3 runs (cell with vacuum): from 1.9 min (48 atoms, 8 k-points, bands at 22 k-points) to 4.5 min (80 atoms, 6 k-points, bands at 17 k-points) on 16 vCPUs (Intel Xeon), summing to 9.8 min.", "r²SCAN single point with band energies, 2 runs (8 atoms, bands at 1 k-point): 8 s (45 k-points) and 12 s (100 k-points) on 4 vCPUs (Intel Xeon 6975P-C).", "HSE06 single point with band energies (8 atoms, 100 k-points, bands at 2 k-points): 28 s on 16 vCPUs (AMD EPYC).", "HSE06 single point, 3 runs (cell with vacuum): from 94 s (48 atoms, 4 k-points) to 4.7 min (48 atoms, 6 k-points) on 16 vCPUs (Intel Xeon), summing to 7.8 min.", "Together these used 20 vCPU-hours and 4 s of an H100.", "These runs were for 5 cuts of its faces together."]}}